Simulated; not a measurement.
{"formula": "BaCa2Ti2H14", "space_group": "I4/mmm", "property": "Seebeck coefficient against doping and temperature", "of": {"carriers": "holes"}, "method": {"name": "Boltzmann equation at a constant relaxation time, on r²SCAN's bands with spin–orbit coupling", "program": "The DFT code and BoltzTraP2 26.3.1", "known_error": "In our only tests with gaps over 1 eV in r²SCAN, on three oxides and TiCoSb, whose gaps reach 2.2 eV, it fell short of all 14 measured coefficients, typically by a third."}, "notes": ["Each mass is that of one parabolic band with as many holes and the same conductivity or Seebeck coefficient.", "While one sign of carrier conducts, the coefficient depends on how the relaxation time changes with energy, and not on its length. The second set of values has scattering in proportion to the density of states, which in doped crystals missed measurements by more, nearly always falling short, and sometimes had the wrong sign.", "The highest power factor is sought among the dopings of 10¹⁷ to 10²¹ per cm³ that give the coefficient the carriers' own sign, and leave the Fermi level within 0.5 eV of the gap.", "Doping only moves the Fermi level in the static crystal's bands, which is crude at 10²¹ per cm³. Phonon drag and polarons are left out, and whether the crystal can be so doped or so heated isn't calculated.", "The remaining notes are on the crystal's structure and ground state.", "The gap in r²SCAN is typically 20 to 30% too narrow, by our tests."], "caution": "Some of these results are doubtful; see the notes after them.", "structure": {"cell": {"a": 5.191, "c": 13.646}, "sites": [["Ba", "2a", 0, 0, 0], ["Ca", "4d", 0, 0.5, 0.25], ["Ti", "4e", 0, 0, 0.4039], ["H", "4e", 0, 0, 0.2703], ["H", "8j", 0.2392, 0.5, 0], ["H", "16m", 0.2345, 0.2345, 0.3585]], "relaxed_in": "r²SCAN", "starting_structure": "a calculated one from the Open Quantum Materials Database"}, "values": {"net_doping_per_cm3": [1e+18, 1e+19, 1e+20, 1e+21], "seebeck_coefficient_microvolt_per_K": {"300 K": [605, 407, 209, 42], "600 K": [664, 466, 268, 80], "900 K": [699, 501, 302, 110]}, "seebeck_coefficient_with_scattering_by_density_of_states_microvolt_per_K": {"300 K": [603, 405, 207, 38], "600 K": [660, 461, 263, 72], "900 K": [690, 492, 293, 96]}, "seebeck_coefficient_by_axis_microvolt_per_K": {"a": {"300 K": [605, 407, 209, 42], "600 K": [664, 466, 268, 80], "900 K": [699, 501, 302, 110]}, "c": {"300 K": [null, null, null, null], "600 K": [null, null, null, null], "900 K": [null, null, null, null]}}, "conductivity_over_relaxation_time_1e18_per_ohm_m_s": {"300 K": [0.019, 0.19, 1.9, 18], "600 K": [0.019, 0.19, 1.9, 18], "900 K": [0.018, 0.18, 1.8, 17]}, "conductivity_over_relaxation_time_by_axis_1e18_per_ohm_m_s": {"a": {"300 K": [0.029, 0.29, 2.9, 27], "600 K": [0.028, 0.28, 2.8, 27], "900 K": [0.028, 0.27, 2.7, 26]}, "c": {"300 K": [null, null, null, null], "600 K": [null, null, null, null], "900 K": [null, null, null, null]}}, "undoped_seebeck_coefficient_microvolt_per_K": {"900 K": 68}, "undoped_seebeck_coefficient_with_scattering_by_density_of_states_microvolt_per_K": {"900 K": -204}, "undoped_seebeck_coefficient_by_axis_microvolt_per_K": {"a": {"900 K": 311}, "c": {"900 K": -1112}}, "undoped_conductivity_over_relaxation_time_1e18_per_ohm_m_s": {"900 K": 0.00015}, "undoped_conductivity_over_relaxation_time_by_axis_1e18_per_ohm_m_s": {"a": {"900 K": 0.00019}, "c": {"900 K": 7.7e-05}}, "undoped_carriers_of_each_sign_per_cm3": {"900 K": 4300000000000000.0}, "fermi_level_below_the_valence_band_top_eV": {"300 K": [-0.13, -0.07, 0.0, 0.16], "600 K": [-0.3, -0.18, -0.05, 0.16], "900 K": [-0.48, -0.3, -0.11, 0.15]}, "conductivity_mass_in_electron_masses": {"300 K": [1.5, 1.5, 1.5, 1.5], "600 K": [1.5, 1.5, 1.5, 1.6], "900 K": [1.5, 1.5, 1.5, 1.6]}, "seebeck_mass_in_electron_masses": {"300 K": [2.4, 2.4, 2.2, 1.4], "600 K": [1.9, 1.9, 1.8, 1.4], "900 K": [1.6, 1.6, 1.6, 1.3]}, "highest_power_factor_over_relaxation_time_1e10_W_per_m_K2_s": {"300 K": 8.8, "600 K": 17, "900 K": 24}, "doping_at_that_power_factor_per_cm3": {"300 K": 2e+20, "600 K": 3e+20, "900 K": 5e+20}, "seebeck_coefficient_at_that_power_factor_microvolt_per_K": {"300 K": 170, "600 K": 170, "900 K": 171}, "gap_of_these_bands_eV": 1.73}, "ground_state": {"method": "r²SCAN", "program": "dft", "energy_above_hull_meV_per_atom": 0, "magnetic_order": "none"}, "notes_on_the_results": {"notes": ["The bands have a gap of 1.73 eV, against a gap of 1.73 eV without spin–orbit coupling.", "Within 0.3 eV of their top, the valence bands have maxima at the zone-boundary point k = (0.5, 0.5, 0.5) (one valley). Here k is in the reciprocal axes of the conventional cell. Valleys with a barrier of under 15 meV between them count as one. Where two bands cross, the interpolation can make the crossing look like a valley.", "The sums count the calculated bands' states within 1.2 eV of the band edges, with BoltzTraP2's limit on the Fermi function's argument (fd._FD_XMAX) set to 60. For the second set, our script finds the mean squared velocity at each energy in bins of 0.005 meV, on up to eight randomly shifted k-meshes.", "BoltzTraP2 interpolated the bands from 77 k-points that symmetry leaves distinct, and misses further points near the edges by about 1 meV. As a check, the sums were repeated with those further points in the interpolation, with other random shifts. That changes the given tables of Seebeck coefficients and conductivities by 7% or less, with a coefficient's size taken as at least 86 μV/K and at most 500. Any that it changes by over 10%, or doesn't give, is null, as is an axis's coefficient wherever its conductivity is. So is any mass or power factor that rests on one, or itself changes by over 10%, or whose best doping isn't settled.", "The undoped values hang on the gap, and the coefficient above all on the assumption that electrons and holes have the same relaxation time. At 900 K the two sets disagree even in its sign, so the bands alone don't settle it. At 900 K they hold only for a perfect crystal, since a real one's defects can outnumber so few carriers. At 300 and 600 K so few carriers cross the gap that they aren't given.", "The values without an axis are for grains of all orientations side by side. It can conduct under 5% as well along c as it does at best, so the coefficient there is of little use."]}, "run_times": {"this_property": ["r²SCAN+SOC single point with band energies, 2 runs (19 atoms, 75 k-points): 9 s (bands at 27 k-points) and 18 s (bands at 90 k-points) on 16 vCPUs (AMD EPYC).", "BoltzTraP2, band interpolation and Boltzmann transport, 2 runs (19 atoms, 5 bands): 15 s (77 irreducible k-points) and 15 s (117 irreducible k-points) on 4 vCPUs (AMD EPYC).", "BoltzTraP2, band interpolation and search for valleys (19 atoms, 5 bands, 77 irreducible k-points): 2 s on 4 vCPUs (AMD EPYC).", "Together these used 9.3 vCPU-minutes."]}}